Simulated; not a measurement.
{"formula": "YPaN2Te", "space_group": "I4mm", "property": "relaxed structure and formation energy", "method": {"name": "r²SCAN", "program": "dft", "known_error": "On compounds of Pa to Cm in our tests, with or without rVV10, it missed over 50 measured formation enthalpies by 0.07 to 0.08 eV per atom and 147 volumes by 2.2% on average. Its competing phases and elements may have used any of our builds. Put on one zero, their energies agreed within 0.13 meV per atom in nine of ten, but about one magnetic run in fifty ended in another state."}, "notes": ["A learned potential took the relaxation's first steps, and DFT finished it. No distortion of lower symmetry was looked for, except any that an order of spins or orbitals brings, so the crystal may be unstable against one.", "The values with spin–orbit coupling rest on a further run, with no atom moved. All the others leave it out. With Pa to Cm we haven't tested the coupling's effect on the formation energy against measurement, and it can differ much between functionals and between programs.", "The hull is built from a list of measured and predicted phases of these elements, in the same method. Most of those were relaxed by a learned potential and then loosely by DFT, which in a few left the potential's cell as it was.", "In our tests the cohesive energies of 22 transition metals missed by 0.4 eV per atom on average, and a compound carries its elements' errors in proportion.", "In our tests the cohesive energies of Th to Cm missed by up to 1 eV per atom.", "Our list of phases has no other structure of this formula, so none was compared.", "Few compounds of Pa have been made, so a missing competing phase is likelier than usual.", "Protactinium has no stable isotope, so this crystal is radioactive.", "The gap in r²SCAN is typically 20 to 30% too narrow, by our tests.", "With spin–orbit coupling a gap in r²SCAN is usually too narrow, so it needn't be nearer the real one than the gap without."], "values": {"formation_energy_eV_per_atom": -1.953, "energy_above_hull_meV_per_atom": 0, "cohesive_energy_eV_per_atom": 6.42, "band_gap_eV": 1.53, "gap_is_direct": false, "least_direct_gap_eV": 1.58, "density_g_per_cm3": 7.97, "volume_Å3_per_atom": 19.82, "magnetic_order": "none", "formation_energy_with_spin_orbit_eV_per_atom": -1.963, "band_gap_with_spin_orbit_eV": 1.21, "least_direct_gap_with_spin_orbit_eV": 1.33, "dimensions_of_bonding": 3, "is_polar": true, "nearest_neighbours_Å": {"Pa–N": 2.19, "Y–N": 2.31, "Y–Te": 3.47}, "neighbours": {"Y": "4 N at 2.31 Å and 4 Te at 3.47 Å [YN₄Te₄ square antiprism]", "Pa": "4 N at 2.19 Å, 4 Y at 3.51 Å and 4 Te at 3.52 Å [PaN₄Te₄ square antiprism; 1 more Te at 4.15 Å]", "N": "2 Pa at 2.19 Å and 2 Y at 2.31 Å", "Te": "4 Y at 3.47 Å and 4 Pa at 3.52 Å"}, "shortest_distances_of_other_pairs_Å": {"Y–Y": 3.98, "Pa–Pa": 3.98}, "lowest_mixture_of_other_formulas": [{"formula": "Pa7N12", "space_group": "R-3", "share_of_atoms": 0.38, "formation_energy_eV_per_atom": -1.9, "structure_is_by_analogy": true}, {"formula": "Y4N2Te3", "space_group": "P2_1/c", "share_of_atoms": 0.36, "formation_energy_eV_per_atom": -1.822, "structure_is_by_analogy": true}, {"formula": "Pa3N4Te", "space_group": "P4/mmm", "share_of_atoms": 0.16, "formation_energy_eV_per_atom": -1.945, "structure_is_from": "Alexandria"}, {"formula": "Y2Te3", "space_group": "Fddd", "share_of_atoms": 0.1, "formation_energy_eV_per_atom": -1.698, "structure_is_from": "the Materials Project"}], "energy_above_that_mixture_meV_per_atom": -94}, "structure": {"cell": {"a": 3.975, "c": 12.541}, "sites": [["Y", "2a", 0, 0, 0], ["Pa", "2a", 0, 0, 0.3318], ["N", "4b", 0, 0.5, 0.4058], ["Te", "2a", 0, 0, 0.6624]], "relaxed_in": "r²SCAN", "before_relaxation": {"source": "a calculated one from the Alexandria database", "space_group": "I4mm", "cell": {"a": 3.99, "c": 12.557}, "sites": [["Y", "2a", 0, 0, 0], ["Pa", "2a", 0, 0, 0.3311], ["N", "4b", 0, 0.5, 0.4053], ["Te", "2a", 0, 0, 0.6633]]}}, "notes_on_the_results": {"notes": ["Through its 4 N and 4 Te, Y shares faces with 4 Y and 1 Pa, edges with 8 Pa, and corners with 4 Y and 4 Pa. Through its 4 N and 4 Te, Pa shares faces with 1 Y and 4 Pa, edges with 8 Y, and corners with 4 Y and 4 Pa.", "The formation energy is relative to hcp Y (ferromagnetic in r²SCAN, unlike the real metal; the moments lower that metal by about 40 meV per Y atom), tetragonal Pa, N₂ molecules and trigonal Te.", "The relaxed crystal is itself among the listed phases, one from Alexandria.", "No moments survive from a start with parallel spins.", "The band gap is indirect, from a point near k = (0.21, 0, 0) to the zone-boundary point k = (0, 0, 1). The least direct gap lies at a point near k = (0.23, 0, 0). Here k is in the reciprocal axes of the conventional cell."]}, "run_times": {"relaxation_and_ground_state": ["The learned potential PET-MAD, first guess at the structure, which DFT may not use (5 atoms): 9 s on 4 vCPUs (Intel Xeon).", "r²SCAN single point, 3 runs (5 atoms): from 8 s (75 k-points) to 16 s (400 k-points) on 4 vCPUs (Intel Xeon), summing to 40 s.", "r²SCAN relaxation (5 atoms, 100 k-points, 6 steps): 19 s on 4 vCPUs (Intel Xeon).", "r²SCAN single point with band energies, 2 runs (5 atoms, 100 k-points): 11 s (bands at 17 k-points) and 16 s (bands at 61 k-points) on 4 vCPUs (Intel Xeon).", "r²SCAN+SOC single point with band energies (5 atoms, 75 k-points, bands at 9 k-points): 19 s on 4 vCPUs (Intel Xeon).", "r²SCAN+SOC single point with band energies (5 atoms, 75 k-points, with a search for the band edges over many further k-points): 7 s on 16 vCPUs (Intel Xeon).", "Together these used 9.5 vCPU-minutes."]}}